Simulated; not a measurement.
{"formula": "Mg5GaSn6", "space_group": "Cmmm", "property": "plasma frequency and Fermi velocity", "method": {"name": "r²SCAN", "program": "The DFT code and BoltzTraP2 26.3.1", "known_error": "In our tests on 28 metals, its plasma frequencies missed the measured ones by 13% in the median and were mostly too high, most of all in the magnets Fe and FeSn, at 1.7 and 2.6 times the measured."}, "notes": ["BoltzTraP2 interpolated the bands from 16830 irreducible k-points. The sums over the Fermi surface are at 300 K, without spin–orbit coupling. The plasma frequency is Drude's, unscreened. All electrons are taken to have one mean free path λ, which isn't calculated. Correlations that make electrons heavier are left out.", "The remaining notes are on the crystal's structure and ground state.", "r²SCAN puts grey tin, the reference for Sn, about 0.1 eV per atom too far below white tin, the metal (against the real difference in Mehl et al., arXiv:2010.07168). So a metal's formation energy can be about 0.1 eV too high for each Sn atom, as our fit to measured intermetallics also finds, with a wide scatter. That changes its energy above the hull only where elemental Sn is a competing phase."], "structure": {"cell": {"a": 4.666, "b": 13.868, "c": 8.669}, "sites": [["Mg", "2a", 0, 0, 0], ["Mg", "4i", 0, 0.3321, 0], ["Mg", "4j", 0, 0.3394, 0.5], ["Ga", "2d", 0, 0, 0.5], ["Sn", "4l", 0, 0.5, 0.244], ["Sn", "8n", 0, 0.1668, 0.2495]], "relaxed_in": "r²SCAN", "starting_structure": "a calculated one from the Alexandria database"}, "values": {"plasma_frequency_eV": 7.64, "rms_fermi_velocity_1e5_m_per_s": 11.7, "resistivity_times_mean_free_path_1e-16_ohm_m2": 10.5, "lowest_plasma_frequency_eV": 6.08, "highest_plasma_frequency_eV": 8.36, "resistivity_times_mean_free_path_along_best_axis_1e-16_ohm_m2": 9.09, "resistivity_times_mean_free_path_along_worst_axis_1e-16_ohm_m2": 14.5}, "ground_state": {"method": "r²SCAN", "program": "dft", "energy_above_hull_meV_per_atom": 139, "magnetic_order": "none"}, "notes_on_the_results": {"notes": ["The plasma frequency is 8.36 eV along b, 8.26 along a and 6.08 along c, with a root mean square of 7.64. On their own k-mesh, these sums have 0.38 states per eV and atom at the Fermi level.", "The resistivity times λ is 9.09 × 10⁻¹⁶ Ω m² along b, 9.29 along a and 14.5 along c, with a harmonic mean of 10.5."]}, "run_times": {"this_property": ["r²SCAN single point with band energies, 23 runs (12 atoms, 144 k-points): from 11 s (bands at 60 k-points) to 89 s (bands at 2,104 k-points) on 16 vCPUs (AMD EPYC), summing to 18 min.", "BoltzTraP2, band interpolation and Boltzmann transport, 5 runs (12 atoms, 7 bands): from 18 s (144 irreducible k-points) to 42 s (2,240 irreducible k-points) on 4 vCPUs (AMD EPYC), summing to 2.3 min.", "BoltzTraP2, band interpolation and Boltzmann transport, 2 runs (12 atoms, 7 bands): 1.9 min (5,874 irreducible k-points) and 18 min (16,830 irreducible k-points) on 32 vCPUs.", "Together these used 16 vCPU-hours."]}}